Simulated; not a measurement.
{"formula": "Cs2RbUCl6", "space_group": "Pmmn", "property": "magnetic ground state among collinear orders", "method": {"name": "r²SCAN+U (U = 1 eV on uranium)", "program": "dft", "known_error": "On oxides and halides of Ce and uranium we have tested it on only two measured magnets, which are too few to give its error."}, "notes": ["The moments are spins alone, and a site's is that within a sphere whose radius is about 0.4 of its atom's shortest bond.", "The values with spin–orbit coupling rest on a further run, with no atom moved and the spins started along c. All the others leave it out. A small change in an actinide's spin doesn't show that the coupling matters little.", "The moments on uranium are the spins alone, without the orbital moment, which opposes the spin and is usually as large or larger. The real moments on uranium, and their order, may be quite different, or they may vanish.", "This is the lowest state found from seven collinear starts.", "In our tests on UO₂, CeO₂ and CeF₃, the gap in r²SCAN+U was about 1 to 3 eV too narrow (against the measured gaps in Chen and Kaltsoyannis, J. Phys. Chem. C 126, 11426, 2022; Lukens et al., Chemical Science, 2023; and Itoh et al., Journal of Luminescence, 2009).", "With spin–orbit coupling a gap in r²SCAN+U is usually too narrow, so it needn't be nearer the real one than the gap without."], "caution": "Some of these results are doubtful; see the notes after them.", "values": {"magnetic_order": "ferromagnetic", "kind_of_order_is_decided_in_this_method": false, "net_moment_μB_per_formula_unit": 3.0, "magnetisation_T": 0.085, "site_moments_μB": {"U": 2.71}, "with_spin_orbit": {"sizes_of_spin_moments_μB": {"U": 2.6}, "net_spin_moment_μB_per_formula_unit": 2.9}, "without_it_on_the_same_k_points": {"sizes_of_spin_moments_μB": {"U": 2.71}, "net_spin_moment_μB_per_formula_unit": 3.0}}, "structure": {"origin_choice": 2, "cell": {"a": 7.889, "b": 11.644, "c": 8.949}, "sites": [["Cs", "4e", 0.25, 0.0368, 0.1834], ["Rb", "2a", 0.25, 0.25, 0.6987], ["U", "2b", 0.25, 0.75, 0.7931], ["Cl", "4e", 0.25, 0.513, 0.7989], ["Cl", "4f", 0.0146, 0.25, 0.4062], ["Cl", "4f", 0.5099, 0.25, 0.9797]], "relaxed_in": "r²SCAN+U (U = 1 eV on uranium)", "starting_structure": "a calculated one from the Alexandria database"}, "ground_state": {"method": "r²SCAN+U", "program": "dft", "energy_above_hull_meV_per_atom": 29}, "notes_on_the_results": {"notes": ["The magnetic order is undecided, since the lowest states are too close to rank with confidence. One of them has opposed spins and no net moment, and the values are for another. The spins lie 7.9 Å or more apart and hardly couple, so they would be paramagnetic at all but the lowest temperatures.", "The electrons with a U may settle in several states, and this is the lowest that a search found in this cell. A run that starts from free atoms' orbitals, with high parallel spins, ends instead in another insulating state. That lies 16 meV per atom above the lowest state that a search of the orbitals finds, with both on a starting guess that a learned potential had relaxed and DFT hadn't."]}}